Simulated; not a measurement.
{"formula": "Y3Ni3Al8", "space_group": "C2/m", "property": "optical response and colour of a metal", "method": {"name": "r²SCAN", "program": "dft", "known_error": "In our tests on 21 metals, its reflectance near 633 nm missed the measured one by 4 percentage points in the median, but by 19 to 28 in copper, TiN and AuAl₂, and in an earlier test by 38 in VN."}, "notes": ["The spectrum is that of independent particles, without local fields or spin–orbit coupling. The free electrons' damping isn't calculated, but taken as 0.1 eV. The transitions between bands are smeared by 0.1 eV, and their lifetimes, which would smooth peaks and dips, are left out.", "A reflectance is a flat surface's at normal incidence, and the colour is that of its mirror reflection in daylight. They and ε are means over polarisations. The film is free-standing and has that mean ε, and the sunlight is AM1.5G. The sphere is far smaller than the wavelength, and a value for a range is a mean over photon energy.", "The lowest plasmon is taken as the first energy at which ε₁ rises through zero with an ε₂ under 2, or under 5 if that zero is sharp. The strongest peak of energy loss can lie far higher. Over 8 eV ε₁ often grazes zero, so the plasmon can be many eV wide, and another zero could have counted. Its energy hasn't been tested against measurement."], "structure": {"cell": {"a": 15.432, "b": 4.312, "c": 8.821, "beta": 124.69}, "sites": [["Y", "2a", 0, 0, 0], ["Y", "4i", 0.2839, 0, 0.2899], ["Ni", "2c", 0, 0, 0.5], ["Ni", "4i", 0.3481, 0, 0.9979], ["Al", "4i", 0.13, 0, 0.4262], ["Al", "4i", 0.1504, 0, 0.867], ["Al", "4i", 0.3501, 0, 0.7257], ["Al", "4i", 0.491, 0, 0.3241]], "relaxed_in": "r²SCAN", "starting_structure": "a calculated one from the Alexandria database"}, "values": {"unscreened_plasma_energy_of_free_electrons_eV": 3.0, "least_unscreened_plasma_energy_over_polarisations_eV": 2.46, "polarisation_of_plasmon_and_onset": "in the direction in which the crystal conducts best", "lowest_plasmon_eV": 15.22, "interband_onset_eV": null, "reflectance_percent": {"450 nm": 52, "550 nm": 52, "633 nm": 55, "650 nm": 55}, "permittivity_at_633_nm": {"ε1": -0.47, "ε2": 21}, "interband_ε2": {"0.5 eV": 63, "0.75 eV": 47, "1 eV": 37, "1.25 eV": 33, "1.5 eV": 30, "2 eV": 20, "3 eV": 17, "5 eV": 8.5}, "plasmonic_quality_−ε1/ε2_at_633_nm": 0.02, "colour_CIELAB": {"L*": 78, "a*": 2, "b*": 1, "C*": 2}, "sunlight_absorbed_by_an_opaque_piece_percent": 42, "daylight_through_a_10_nm_film_percent": 23, "width_of_hyperbolic_range_eV": 0.0, "absorption_of_a_small_sphere_in_water_um2_per_um3": {"400 to 700 nm": 14, "700 to 1350 nm": 4.8}, "mean_interband_ε2_from_800_to_2500_nm": 40}, "ground_state": {"method": "r²SCAN", "program": "dft", "energy_above_hull_meV_per_atom": 96, "magnetic_order": "none"}, "notes_on_the_results": {"notes": ["The free electrons' plasma energy is 3.00 eV (3.8 along b, 2.6 perpendicular to the ab plane and 2.5 along a). The plasmon is given for light polarised in the direction in which the crystal conducts best. That polarisation's ε₁ first rises through zero at 1.74 eV, but with an ε₂ of 16 that is too damped to count as a plasmon. The lowest zero that is sharp, or has little loss, is the plasmon at 15.22 eV.", "For light polarised in the direction in which the crystal conducts best, the ε₂ of the transitions between bands is already over 1 at 0.3 eV, the lowest energy that is looked at, so no onset is given. A clear window, in which it stays under 1 just above the plasmon, is looked for only where the plasmon lies under 5 eV.", "At 633 nm, by axis, ε is −5.4 + 19i at 19° from a, 0.41 + 26i at 15° from c and 3.5 + 18i along b. Depending on the polarisation, the reflectance runs from 49 to 59%, a contrast of 10 points.", "The absorption of a small sphere of it in water has no strong, clear peak between 0.5 and 5 eV, but rises to 63 μm² per μm³ by 5 eV. The sphere's plasmon needs ε₁ near −3.5 and a small ε₂.", "From 0.48 eV to 3.12 eV, ε₁ is negative for one polarisation and positive for another, and that is the widest of several such stretches. But to count as hyperbolic it has to be larger in size than ε₂ in both, and no such range is 0.05 eV wide. Within that stretch it comes nearest at 1.05 eV, where ε is −13 + 35i along b and 17 + 44i along a."]}, "run_times": {"this_property": ["r²SCAN single point with independent-particle optics (14 atoms, 240 k-points, 120-point k-mesh for the optics, 159 bands, k·p interpolation between the k-points): 33 s on 16 vCPUs (AMD EPYC)."]}}